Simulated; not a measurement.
{"step": "SiCl3CH3* → CH3* + SiCl3*", "face": "TiSi(210)", "about": "Part of a network of reactions for the thermal atomic layer deposition of TiSi on itself. The slab was cut from the crystal at rev-vdW-DF2's lattice (a = 6.520, b = 3.632, c = 4.994 Å), and is 8.2 Å thick, with its lowest 56% of atoms held and Si outermost. In rev-vdW-DF2 it had the lowest surface energy of 38 endings of 9 low-index faces that aren't polar, each in its smallest cell, at chemical potentials midway between those of the film's equilibria with its two neighbouring solids. In rev-vdW-DF2's tests of this slab with Cl, CO and an adatom, a finer k-mesh than the energies' moved an energy of adsorption by up to 0.005 eV (0.3%), a wider cell (where the site was the same) by 0.006 eV (0.4%), and more held layers by 0.03 eV (1.6%), where the percentages are of those energies' mean size.", "method": "Plane-wave PAW DFT in our DFT code. rev-vdW-DF2 made the structures and vibrations, from starts that learned potentials proposed, and r²SCAN+rVV10, optB88-vdW and RPBE are single points on those structures. optB88-vdW is close kin to rev-vdW-DF2, so their agreement shows little, and RPBE has no dispersion, so it binds large fragments too weakly. A star marks what is adsorbed. Each fragment is alone in its cell on a clean face, where a film that grows is crowded and rough. Energies are electronic, with no zero-point energy unless they say so. The slab is Ti32Si32, with its lowest 36 atoms held, in a cell of 0.97 nm² by 27.5 Å, with a dipole correction. Its k-mesh is 2×2 shifted for structures and 3×3 shifted for energies, which are extrapolated from a Gaussian smearing of 0.2 eV. Each energy had a search for lower electronic states. rev-vdW-DF2's also tested for a magnet, and the other methods have spin only where it found one. Wavenumbers are with the slab held still, so by the reduced mass the stretch of a bond to one of its atoms is too low, by up to about half where that atom is much the lighter. Reactants and products are each at their lowest found, and apart, from runs that aren't among those timed here. For a metal complex that any cycle doses, a whole silane, H2, O2, O3 and N2O, that is only among the forms in which it lands from the gas. Free molecules and solids were relaxed in rev-vdW-DF2 too, in cells and meshes of their own, and each method has one cutoff for them and the slab. Atoms count as bonded within 1.22 times the sum of their covalent radii plus 0.1 Å, and hollows of different stacking aren't told apart.", "search": "The learned potential PET-MAD began 36 scans and 80 guesses with the bonds half made, and refined the lowest, which it also tried at 24 other places. Another learned potential climbed from 32 copies of the lowest tops. DFT tried 4 of the lowest paths, and a lower one may exist. Moves between sites and conformers are taken to be faster than the step. One calculator jumped between all these structures, which is the likely cause of any warning on its trajectory's energy.", "known_errors": ["Against 15 barriers of small molecules on Ru, Rh, Ir and NiAl, derived from measurements (three are those of functionals that match molecular beams, one of them RPBE), the mean absolute error was 0.41 eV (46% of the mean size) in rev-vdW-DF2, 0.50 (55%) in r²SCAN+rVV10, 0.35 (39%) in optB88-vdW and 0.16 (18%) in RPBE. On average rev-vdW-DF2 put the 7 from the gas 0.56 eV (77%) too low, the 5 splittings on the surface 0.29 eV (31%) too low and the 3 recombinations 0.28 eV (22%) too high. In rev-vdW-DF2, 29 differences between them of over 0.2 eV (0.87 on average) were 58% off, and 86% had the right sign. So rev-vdW-DF2 missed our pass mark (0.2 eV and 25%, with differences under 50% off and 85% right in sign). RPBE met it. Trends between faces are barely tested. No measured case had a halogen, a precursor or a large ligand, or was on Mo or a silicide.", "A random 162 steps were searched again on PET-MAD alone, about three times as hard and from another seed. In rev-vdW-DF2 its top was over 0.1 eV lower (about 14% of a typical barrier) in 24, and that much higher in 11. Only 10 of the lower ones were converged saddles that lead to the products, and those were at most 0.5 eV lower.", "As a test of the program alone, VASP made r²SCAN+rVV10 single points on the same structures for 1099 steps of smaller fragments without spin. Its barriers differed from our DFT code's by a mean 0.004 eV (0.6% of their mean size), and by at most 0.03."], "outcome": "The top is a saddle that was converged on DFT's forces, with a negative curvature along its mode. DFT relaxations from its two sides gave the structures before and after it. Those could stop at 0.05 eV/Å, so either may be a shelf and no true minimum.", "top_above_the_reactants_eV": {"r²SCAN+rVV10": 2.21, "optB88-vdW": 2.05, "RPBE": 2.4}, "top_above_the_free_molecule_eV": {"r²SCAN+rVV10": 1.57, "optB88-vdW": 1.33, "RPBE": 2.58, "signs": "agree"}, "reaction_energy_eV": {"rev-vdW-DF2": -0.61, "r²SCAN+rVV10": -0.43, "optB88-vdW": -0.49, "RPBE": 0.09, "range": "0.70 eV, 173% of their mean size (0.18 eV without RPBE)", "signs": "differ, but only by RPBE's"}, "rates": {"about": "By transition-state theory, at kT/h over the highest in free energy of the top and the two sides, with no tunnelling, diffusion or count of equivalent paths. Where two fragments meet, a constant is per site, and is to be multiplied by both coverages. The adsorbate's atoms vibrate harmonically on a rigid slab, with imaginary modes and those under 50 cm⁻¹ raised to that, which understates the entropy of what is loosely bound.", "°C": [200, 300, 400], "forward": {"rev-vdW-DF2_zero_point_change_to_the_top_eV": -0.09, "rev-vdW-DF2_prefactor_over_the_top_at_300_°C_per_s": "1.1e+12", "log10_rate_constant_per_s": {"rev-vdW-DF2": [-8.1, -4.5, -2.0], "r²SCAN+rVV10": [-10.7, -6.7, -3.8], "optB88-vdW": [-8.9, -5.2, -2.6], "RPBE": [-12.6, -8.3, -5.2], "range": [4.5, 3.8, 3.2], "range_without_RPBE": [2.6, 2.2, 1.8]}}, "backward": {"rev-vdW-DF2_zero_point_change_to_the_top_eV": -0.03, "rev-vdW-DF2_prefactor_over_the_top_at_300_°C_per_s": "1.9e+13", "log10_rate_constant_per_s": {"rev-vdW-DF2": [-14.0, -9.2, -5.8], "r²SCAN+rVV10": [-14.6, -9.7, -6.2], "optB88-vdW": [-13.4, -8.7, -5.4], "RPBE": [-11.0, -6.8, -3.7], "range": [3.6, 2.9, 2.5], "range_without_RPBE": [1.2, 1.0, 0.8]}}, "from_the_gas": {"about": "Of an ideal gas that is trapped at every collision, and then either leaves or takes this step, on 15 sites a nm².", "collisions_per_site_and_s_at_10_Pa": [6600.0, 6000.0, 5500.0], "log10_chance_per_collision": {"rev-vdW-DF2": [-18.3, -15.7, -13.9], "r²SCAN+rVV10": [-20.7, -17.7, -15.5], "optB88-vdW": [-18.1, -15.6, -13.7], "RPBE": [-31.4, -26.5, -23.1], "range": [13.3, 10.9, 9.4], "range_without_RPBE": [2.6, 2.1, 1.8]}}}, "in_rev-vdW-DF2": {"apart": {"SiCl3CH3*": "Cl to 1 Ti", "CH3*": "C to 1 Si and 2 Ti; H to 1 Ti", "SiCl3*": "Cl to 1 Ti (×2); Si to 1 Ti"}, "along_the_path": {"before": {"eV_against_the_top_on_the_structures_mesh": -1.96, "parting_C1–Si5_Å": 1.84, "bonded": "Cl to 1 Ti"}, "top": {"eV_against_the_top_on_the_structures_mesh": 0.0, "parting_C1–Si5_Å": 2.42, "bonded": "C to 1 Ti; H to 1 Ti; Si to 1 Si; Cl to 1 Ti"}, "after": {"eV_against_the_top_on_the_structures_mesh": -1.19, "parting_C1–Si5_Å": 3.61, "bonded": "C to 2 Ti; Si to 1 Si; Cl to 1 Ti (×2)"}}, "at_the_top": {"bonds_to_the_slab_Å": {"C1–Ti(s)": [2.64], "H4–Ti(s)": [2.11], "Si5–Si(s)": [2.49], "Cl8–Ti(s)": [2.56]}, "own_bonds_Å": {"C1–H2": 1.09, "C1–H3": 1.09, "C1–H4": 1.1, "C1–Si5": 2.42, "Si5–Cl6": 2.1, "Si5–Cl7": 2.14, "Si5–Cl8": 2.19}, "bader_charge_e": -0.64, "bader_charges_e": {"C1": -0.37, "H2": 0.06, "H3": -0.04, "H4": -0.0, "Si5": 1.87, "Cl6": -0.71, "Cl7": -0.73, "Cl8": -0.72}, "work_function_eV": {"clean": 4.59, "with_it": 5.18}, "d_band_centre_of_the_bonded_atoms_when_clean_eV": 1.05, "largest_move_of_a_slab_atom_Å": 0.17, "wavenumbers_cm-1": "501i 25 41 51 81 107 140 160 170 191 234 294 367 399 485 496 579 711 912 1108 1356 2784 3018 3084"}}, "notes": ["SiCl3CH3* is taken as it lands from the gas, with no full bond from its Si to the slab. A form with one may be much lower, and may be the one in which it lands on another face.", "In RPBE the reactant lies above the free molecule at this structure, so that method's rates here mean little."], "run_times": ["a search for a fragment's poses with the learned potential PET-MAD (72 atoms): 370 s on 16 vCPUs (Intel Xeon).", "a search for a step's saddles with the learned potential PET-MAD (72 atoms): 2,547 s on 16 vCPUs (AMD EPYC).", "rev-vdW-DF2 search for a saddle and its ends in our DFT code, with the learned potential PET-MAD choosing the steps, 3 runs (72 atoms): 351 to 4,342 s each on 16 vCPUs (AMD EPYC).", "rev-vdW-DF2 relaxation of a slab in our DFT code (64 atoms): 52 s on 16 vCPUs (Intel Xeon).", "rev-vdW-DF2 single point on a slab in our DFT code, with a search for lower electronic states, 3 runs (64 to 72 atoms): 33 to 398 s each on 16 vCPUs (AMD EPYC, Intel Xeon).", "r²SCAN+rVV10 single point on a slab in our DFT code, with a search for lower electronic states, 2 runs (64 to 72 atoms): 89 to 216 s each on 16 vCPUs (AMD EPYC).", "optB88-vdW single point on a slab in our DFT code, with a search for lower electronic states, 2 runs (64 to 72 atoms): 43 to 88 s each on 16 vCPUs (Intel Xeon).", "RPBE single point on a slab in our DFT code, with a search for lower electronic states, 2 runs (64 to 72 atoms): 33 to 49 s each on 16 vCPUs (AMD EPYC).", "searches for saddles and their ends with a learned potential, and not DFT (72 atoms): 28 s on one shared H100.", "rev-vdW-DF2 relaxation of a held top in our DFT code, with the learned potential PET-MAD choosing the steps (72 atoms): 50 s on 16 vCPUs (AMD EPYC).", "rev-vdW-DF2 force constants of an adsorbate by finite differences in our DFT code, 2 runs (72 atoms): 474 to 821 s each on 16 vCPUs (Intel Xeon)."]}